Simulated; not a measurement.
{"formula": "La8IrAg2", "space_group": "C2/m", "property": "electric field gradients and quadrupole couplings", "method": {"name": "r²SCAN", "program": "dft", "known_error": "These runs use the DFT code's usual PAW data, as the ground state did."}, "notes": ["The gradients are for atoms at rest. Vzz is the tensor's principal value of largest size. A coupling is the size of eQVzz/h, for the isotope's tabulated quadrupole moment Q (Stone, IAEA, INDC(NDS)-0833, 2021). A site's number counts its element's sites in the structure's order.", "Spin–orbit coupling is left out, which can move the gradients at and beside Ir. In our tests it moved some heavy elements' by next to nothing, and Bi's in Bi₂Se₃ by over half.", "The gradients are those of the magnetic state, whose order, uneven filling of the orbitals or slight distortion can give a site a gradient or an asymmetry that the structure's symmetry forbids. Where it makes a site's atoms differ, the largest is given. An NQR line leaves out the hyperfine field of that order, which would split it."], "caution": "Some of these results are doubtful; see the notes after them.", "values": {"sites": {"La1": {"Vzz_1e21_V_per_m2": 8.52, "asymmetry": 0.92, "isotope": "139La", "quadrupole_coupling_size_MHz": 42.4, "highest_NQR_line_MHz": 8.26}, "La2": {"Vzz_1e21_V_per_m2": 5.79, "asymmetry": 0.24, "isotope": "139La", "quadrupole_coupling_size_MHz": 28.8, "highest_NQR_line_MHz": 6.14}, "La3": {"Vzz_1e21_V_per_m2": 2.67, "asymmetry": 0.38, "isotope": "139La", "quadrupole_coupling_size_MHz": 13.3, "highest_NQR_line_MHz": 2.81}, "La4": {"Vzz_1e21_V_per_m2": 6.1, "asymmetry": 0.27, "isotope": "139La", "quadrupole_coupling_size_MHz": 30.4, "highest_NQR_line_MHz": 6.46}, "Ir": {"Vzz_1e21_V_per_m2": 39.0, "asymmetry": 0.49, "Vzz_axis": "towards a neighbouring La", "isotope": "191Ir", "quadrupole_coupling_size_MHz": 769, "highest_NQR_line_MHz": 400}, "Ag": {"Vzz_1e21_V_per_m2": 6.05, "asymmetry": 0.29}}}, "structure": {"cell": {"a": 18.709, "b": 4.985, "c": 7.512, "beta": 92.65}, "sites": [["La", "4i", 0.0921, 0, 0.4689], ["La", "4i", 0.1469, 0, 0.9946], ["La", "4i", 0.2867, 0, 0.6679], ["La", "4i", 0.4883, 0, 0.2261], ["Ir", "2a", 0, 0, 0], ["Ag", "4i", 0.3153, 0, 0.2582]], "relaxed_in": "r²SCAN", "starting_structure": "a calculated one from the Alexandria database"}, "ground_state": {"method": "r²SCAN", "program": "dft", "energy_above_hull_meV_per_atom": null, "magnetic_order": "ferromagnetic", "kind_of_order_is_decided_in_this_method": false}, "notes_on_the_results": {"notes": ["By Löwdin's projections in the DFT code, Ir's d orbitals hold 8.02 electrons, and dxy + dx²−y² − (dxz + dyz)/2 − dz² is +0.10, with z along the axis of Vzz. These counts move charge from anions to cations, so they compare only between sites with like neighbours, and to about 0.03 electron. A positive imbalance makes Vzz more positive, but uneven p orbitals, which aren't counted, often outweigh it.", "The gradient at Ir is less sure than the known error says.", "At La1, La2, La3, La4 and Ag, a coarser mesh of k-points may change the gradient by up to a quarter, or by 0.04 × 10²¹ V/m² where it is small.", "Where the asymmetry is near 1, Vzz's sign and axis say little.", "The remaining notes are on the crystal's structure and ground state.", "The magnetic order is undecided, since the lowest states are too close to rank with confidence. DFT often gives a metal weak moments that the real one lacks, so this one's may not be real.", "We don't give the energy above the hull, which is in doubt."]}, "run_times": {"this_property": ["r²SCAN single point with electric field gradients (11 atoms, 560 k-points, spin-polarised): 9.5 min on 16 vCPUs (Intel Xeon).", "r²SCAN single point with electric field gradients on a coarser k-mesh as a check (11 atoms, 288 k-points, spin-polarised): 3.0 min on 16 vCPUs (Intel Xeon).", "r²SCAN single point (11 atoms, 288 k-points, spin-polarised): 2.4 min on 16 vCPUs (AMD EPYC).", "Together these used 4.0 vCPU-hours."]}}